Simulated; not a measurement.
{"formula": "Ca2ZnAsP", "space_group": "Cmc2_1", "property": "dielectric response", "method": {"name": "r²SCAN perturbation theory, at 0 K", "program": "dft", "known_error": "In our tests against measurements, in r²SCAN, electronic permittivities of main-group and closed-shell compounds were typically 4% too high (65 crystals), and static ones under 20 were 4% off (85, mostly measured at room temperature)."}, "notes": ["In our tests on crystals that have gaps under 1.5 eV and no Pb or Bi, the electronic permittivity was up to 40% off.", "The indices and the reflectance, at normal incidence, hold well below the gap and above the vibrations, and the polarisability is by Clausius and Mossotti's relation. A single permittivity is a mean over directions, and the single index and the reflectance follow from the mean electronic permittivity. The principal indices are listed lowest first, and the birefringence is their spread.", "Tensors have x along a and y in the plane of a and b, and a Born tensor is that of the atom at its site's listed position, with a row for each direction of the field. An element's sites are numbered in the structure's order.", "The listed frequencies are harmonic, at Γ and transverse, with each degenerate set given once. Stability away from Γ wasn't calculated.", "The static permittivity is for a cell that keeps its shape, so it leaves out any part from a piezoelectric strain.", "The remaining notes are on the crystal's structure and ground state.", "The gap in r²SCAN is typically 20 to 30% too narrow, by our tests."], "caution": "Some of these results are doubtful; see the notes after them.", "values": {"static_permittivity": 16.1, "electronic_permittivity": 8.79, "ionic_permittivity": 7.29, "refractive_index": 2.97, "principal_refractive_indices": [2.941, 2.973, 2.982], "birefringence": 0.042, "reflectance_below_the_gap": 0.246, "electronic_polarisability_Å3_per_formula_unit": 19.7, "static_permittivity_tensor": [[14.8, 0, 0], [0, 17.1, 0], [0, 0, 16.4]], "electronic_permittivity_tensor": [[8.89, 0, 0], [0, 8.65, 0], [0, 0, 8.84]], "born_charges_e": [{"site": "Ca1", "mean": 2.0, "tensor": [[2.22, 0, 0], [0, 1.34, -0.14], [0, -0.11, 2.44]]}, {"site": "Ca2", "mean": 2.44, "tensor": [[2.28, 0, 0], [0, 3.23, -0.55], [0, -0.55, 1.83]]}, {"site": "Zn", "mean": 1.67, "tensor": [[1.89, 0, 0], [0, 1.4, -0.08], [0, 0.27, 1.73]]}, {"site": "As", "mean": -2.98, "tensor": [[-2.97, 0, 0], [0, -2.75, 0.51], [0, 0.15, -3.24]]}, {"site": "P", "mean": -3.13, "tensor": [[-3.42, 0, 0], [0, -3.22, -0.27], [0, -0.02, -2.76]]}], "infrared_active_frequencies_cm-1": [92, 96, 107, 121, 132, 141, 142, 144, 153, 169, 176, 185, 196, 204, 216, 225, 244, 246, 260, 275, 280, 286], "permittivity_that_each_adds": [0.34, 0.21, 0.09, 0.07, 0.15, 0.06, 0.31, 0.02, 0.01, 1.5, 0.13, 0.04, 0.04, 0.79, 0.92, 0.05, 0.48, 0.71, 0.01, 0.43, 0.88, 0.05], "other_optical_frequencies_cm-1": [109, 130, 164, 184, 281], "highest_polar_longitudinal_frequency_cm-1": 331}, "structure": {"cell": {"a": 4.108, "b": 15.558, "c": 7.16}, "sites": [["Ca", "4a", 0, 0.0335, 0], ["Ca", "4a", 0, 0.2079, 0.3452], ["Zn", "4a", 0, 0.4044, 0.1561], ["As", "4a", 0, 0.4347, 0.7932], ["P", "4a", 0, 0.169, 0.7381]], "relaxed_in": "r²SCAN", "starting_structure": "a calculated one from the Open Quantum Materials Database"}, "ground_state": {"method": "r²SCAN", "program": "dft", "energy_above_hull_meV_per_atom": 0, "magnetic_order": "none"}, "notes_on_the_results": {"notes": ["The k-mesh may be coarse for the vibrations. It wasn't refined further, since a small error in their forces would change the static permittivity by under 4%.", "The least direct gap is only 1.45 eV in r²SCAN, whose gaps are usually too narrow, so the electronic permittivity and the figures that grow with it may be too large. In our tests r²SCAN's ε∞ was 7% above measurement in GaAs, but 29% in Cu₂O, whose band edge has d states.", "Of the 7.29 that the ions add to the mean permittivity, 1.50 comes from the vibration at 169 cm⁻¹ (kinetic energy 52% Ca and 47% As), 0.92 from that at 216 cm⁻¹ (69% Ca and 28% As) and 0.88 from that at 280 cm⁻¹ (77% P and 18% Zn). The lowest vibration that adds 0.1 or more is at 92 cm⁻¹ (46% Zn, 30% As and 15% Ca), and adds 0.34. The polar vibrations' mean frequency, weighted by what each adds and taken over inverse squares, is 174 cm⁻¹.", "The lowest optical vibration's kinetic energy is 46% Zn, 30% As and 15% Ca, and the highest one's 71% P and 19% Ca."]}, "run_times": {"this_property": ["r²SCAN DFPT Γ-point phonons, permittivity and Born charges with their ground state (10 atoms, 144 k-points, further k-points of its own for the field's response): 68 s on 16 vCPUs (AMD EPYC)."]}}